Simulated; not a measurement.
{"formula": "Cm(SO4)Cl", "space_group": "P2_1/c", "property": "relaxed structure and formation energy", "method": {"name": "r²SCAN", "program": "dft", "known_error": "On compounds of Pa to Cm in our tests, with or without rVV10, it missed over 50 measured formation enthalpies by 0.07 to 0.08 eV per atom and 147 volumes by 2.2% on average."}, "notes": ["DFT took every step of the relaxation. No distortion of lower symmetry was looked for, except any that an order of spins or orbitals brings, so the crystal may be unstable against one.", "The values with spin–orbit coupling rest on a further run, with no atom moved and the spins started along c. All the others leave it out. With Pa to Cm we haven't tested the coupling's effect on the formation energy against measurement, and it can differ much between functionals and between programs.", "The hull is built from a list of measured and predicted phases of these elements, in the same method. Most of those were relaxed by a learned potential and then loosely by DFT, which in a few left the potential's cell as it was.", "In our tests the cohesive energies of Th to Cm missed by up to 1 eV per atom.", "The density takes Cm's mass number as 247.", "A label such as O1 counts that element's sites, in the structure's order.", "Nearly all the compounds of Cm from which the hull is built are copies of like elements' compounds, so a missing competing phase is likelier than usual.", "Curium has no stable isotope, so this crystal is radioactive.", "The gap in r²SCAN is typically 20 to 30% too narrow, by our tests.", "With spin–orbit coupling a gap in r²SCAN is usually too narrow, so it needn't be nearer the real one than the gap without.", "r²SCAN can choose the wrong magnetic order, or give one to a crystal that really has none."], "caution": "Some of these results are doubtful; see the notes after them.", "values": {"formation_energy_eV_per_atom": -2.311, "energy_above_hull_meV_per_atom": 0, "cohesive_energy_eV_per_atom": 5.08, "band_gap_eV": 4.23, "gap_is_direct": false, "least_direct_gap_eV": 4.24, "density_g_per_cm3": 6.07, "volume_Å3_per_atom": 14.81, "magnetic_order": "antiferromagnetic", "kind_of_order_is_decided_in_this_method": false, "net_moment_μB_per_formula_unit": 0.0, "formation_energy_with_spin_orbit_eV_per_atom": -2.296, "band_gap_with_spin_orbit_eV": 3.82, "dimensions_of_bonding": 3, "is_polar": false, "nearest_neighbours_Å": {"S–O": 1.46, "Cm–O": 2.38, "Cm–Cl": 2.86}, "neighbours": {"Cm": "6 O (5 at 2.38 to 2.50 and 1 at 2.87 Å) and 3 Cl (1 at 2.86, 1 at 2.88 and 1 at 2.89 Å) [1 more O at 3.27 Å]", "S": "4 O at 1.46 to 1.51 Å", "Cl": "3 Cm (1 at 2.86, 1 at 2.88 and 1 at 2.89 Å)", "O1": "1 S at 1.48 Å and 2 Cm at 2.50 and 2.87 Å", "O2": "1 S at 1.51 Å and 2 Cm at 2.50 Å", "O3 and O4": "1 S at 1.46 to 1.47 Å and 1 Cm at 2.38 to 2.41 Å"}, "lowest_mixture_of_other_formulas": [{"formula": "Cm2(SO4)3", "space_group": "C2/c", "share_of_atoms": 0.809, "formation_energy_eV_per_atom": -2.234, "structure_is_by_analogy": true}, {"formula": "CmCl3", "space_group": "P6_3/m", "share_of_atoms": 0.191, "formation_energy_eV_per_atom": -2.553}], "energy_above_that_mixture_meV_per_atom": -16}, "structure": {"cell": {"a": 6.625, "b": 8.01, "c": 8.553, "beta": 114.02}, "sites": [["Cm", "4e", 0.1128, 0.1937, 0.223], ["S", "4e", 0.2796, 0.5817, 0.0687], ["Cl", "4e", 0.2299, 0.0385, 0.971], ["O", "4e", 0.1315, 0.6865, 0.1189], ["O", "4e", 0.1731, 0.5809, 0.8754], ["O", "4e", 0.2911, 0.0912, 0.6277], ["O", "4e", 0.4988, 0.6555, 0.1266]], "relaxed_in": "r²SCAN", "before_relaxation": {"source": "a guess, made by putting other elements into another crystal's structure, with its cell estimated from like compounds, by learned potentials and a fit to DFT's volumes", "space_group": "P2_1/c", "cell": {"a": 6.655, "b": 8, "c": 8.532, "beta": 113.92}, "sites": [["Cm", "4e", 0.1162, 0.1926, 0.2286], ["S", "4e", 0.2782, 0.5804, 0.0703], ["Cl", "4e", 0.2243, 0.0379, 0.9686], ["O", "4e", 0.136, 0.6845, 0.125], ["O", "4e", 0.1709, 0.5834, 0.8777], ["O", "4e", 0.2857, 0.0935, 0.6237], ["O", "4e", 0.4966, 0.6508, 0.1288]]}}, "notes_on_the_results": {"notes": ["The lowest orders that were compared lie within 1 meV per magnetic atom of each other, so in this method the crystal would order only below about 10 K, if at all, unless other pairs of spins couple more strongly.", "Through its 3 Cl and 6 O, Cm shares edges with 5 Cm and 1 S, and corners with 4 S. Through its 4 O, S shares an edge with 1 Cm, and corners with 4 Cm.", "The formation energy is relative to antiferromagnetic distorted double hcp Cm, orthorhombic S₈, Cl₂ molecules and O₂ molecules.", "Another structure of this formula, one built by analogy with a form of GdSClO₄, in space group P2_1/c too, lies 4 meV per atom above the crystal, which counts as a tie, and its volume is about 2% larger.", "The relaxed crystal is itself among the listed phases, one built by analogy with a form of PrSClO₄.", "The magnetic order is undecided, since the lowest states are too close to rank with confidence.", "The gap depends on the order: in r²SCAN and on the same k-points, another state, with a net moment of 3.5 μB per formula unit, has a gap that is 0.13 eV narrower.", "The band gap is indirect, from Γ to the zone-boundary point k = (0.5, 0, −0.5). The least direct gap lies at Γ. Here k is in the reciprocal axes of the conventional cell."]}, "run_times": {"relaxation_and_ground_state": ["r²SCAN single point, 17 runs (spin-polarised): from 18 s (28 atoms, 20 k-points, light settings) to 3.5 min (28 atoms, 96 k-points) on 16 vCPUs (Intel Xeon), summing to 15 min.", "r²SCAN single point, 3 runs (28 atoms, 20 k-points, spin-polarised, light settings): 41 to 87 s each on 4 vCPUs (Intel Xeon), summing to 3.1 min.", "r²SCAN relaxation (28 atoms, 24 k-points, spin-polarised, 11 steps): 3.7 min on 16 vCPUs (Intel Xeon).", "r²SCAN single point with band energies, 3 runs (28 atoms, spin-polarised): from 40 s (20 k-points, bands at 19 k-points) to 2.6 min (96 k-points, bands at 144 k-points) on 16 vCPUs (Intel Xeon), summing to 5.4 min.", "r²SCAN+SOC single point with band energies, 2 runs (28 atoms, 20 k-points): 7.9 min (bands at 19 k-points) and 28 min (with a search for the band edges over many further k-points) on 16 vCPUs (Intel Xeon).", "Together these used 16 vCPU-hours."]}}